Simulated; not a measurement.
{"formula": "LuNi", "space_group": "Pnma", "property": "relaxed structure and ground state", "method": {"name": "PBE", "program": "dft", "in_general": "The crystal is relaxed with density functional theory in a plane-wave PAW code, using PBE, a GGA functional, with spin. DFT starts from a learned potential's guess (PET-MAD or PET-OMat) where that lies near the starting structure, and from the starting structure too where the guess goes far. A few collinear magnetic orders are tried wherever a moment survives, and the relaxation keeps the starting symmetry unless such an order lowers it. All this is at 0 K, for perfectly ordered crystals, without zero-point energy, spin–orbit coupling, a Hubbard U or long-range dispersion forces."}, "values": {"volume_Å3_per_atom": 18.89, "density_g_per_cm3": 10.27, "formation_energy_eV_per_atom": -0.49, "band_gap_eV": 0.0, "magnetic_order": "none"}, "structure": {"cell": {"a": 6.951, "b": 4.064, "c": 5.35}, "sites": [["Lu", "4c", 0.1794, 0.25, 0.1318], ["Ni", "4c", 0.0365, 0.25, 0.6271]], "relaxed_in": "PBE", "starting_structure": "a calculated one from the Materials Project", "before_relaxation": {"space_group": "Pnma", "cell": {"a": 6.887, "b": 4.015, "c": 5.297}, "sites": [["Lu", "4c", 0.1798, 0.25, 0.1321], ["Ni", "4c", 0.0355, 0.25, 0.626]]}}, "notes_on_the_results": {"notes": ["Relaxed LuNi: space group Pnma, 8 atoms in the primitive cell, 18.89 Å³ per atom, 10.27 g/cm³", "Neighbours: Lu has 7 Ni (3 at 2.83, 3 at 2.84 and 1 at 2.88 Å) and 6 Lu (4 at 3.50 and 2 at 3.51 Å). Ni has 2 Ni at 2.50 Å (109° apart) and 7 Lu (3 at 2.83, 3 at 2.84 and 1 at 2.88 Å).", "Formation energy: −0.490 eV per atom, from hcp Lu (space group P6_3/mmc) and ferromagnetic fcc Ni (space group Fm-3m).", "Magnetism: no moments. No lower state came from starting with parallel or opposed spins.", "Band gap (PBE): none, so it is a metal. The density of states at the Fermi level, averaged over about 0.1 eV, is 0.63 per eV per atom."]}, "run_times": {"this_calculation": ["PBE single point, 10 runs (8 atoms): from 7 s (72 k-points, spin-polarised) to 48 s (576 k-points) on 4 vCPUs, summing to 3.2 min.", "PBE single point, 2 runs (16 atoms, spin-polarised, light settings): 10 s (112 k-points) and 25 s (128 k-points) on 16 vCPUs (AMD EPYC).", "PBE relaxation (8 atoms, 280 k-points, 6 steps): 16 s on 4 vCPUs (AMD EPYC).", "PBE single point with band energies (8 atoms, 280 k-points, bands at 256 k-points): 23 s on 4 vCPUs (AMD EPYC).", "Together these used 25 vCPU-minutes."]}}